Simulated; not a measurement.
{"series": "Loss of H from BHₙ(NMe2)₃₋ₙ as a radical, in the gas", "what_changes": "the number of H ligands, n", "about": "These values are gathered from the members' own records, and the series may have further members that aren't given here. A pair of members is compared in the methods that have both. The methods disagree on it if two put it in opposite orders, each by more than any stated margin, and it's otherwise too close to tell if one is within that margin. Signs are counted likewise. A percentage is null where the mean size is within the margin. Agreement between methods doesn't show that they're right.", "quantities": [{"quantity": "the reaction's enthalpy at 298 K, in kJ/mol", "methods_and_checks": ["Single points, in Gaussian bases, on PBE0-D3(BJ) structures, with shared vibrational and spin–orbit terms. CCSD(T) is in a triple-zeta basis, with MP2's correction to quadruple zeta. A member may never have been made. The check that follows covers only the members that are marked as within it. On 36 measured main-group bond enthalpies (nearly all to H, halogens or alkyls, and none of them to Ga or In), ωB97M-V is off by a mean of 10 kJ/mol (3.1%), and passes the marks that were set beforehand."], "members": [{"member": "BH(NMe2)2", "ωB97M-V": 449.1, "PBE0-D3(BJ)": 423.6, "r²SCAN-D4": 419.7, "ωB97M(2)": 444.8, "CCSD(T)": 442.7}, {"member": "BH2(NMe2)", "ωB97M-V": 450.3, "PBE0-D3(BJ)": 426.7, "r²SCAN-D4": 422.8, "ωB97M(2)": 446.3, "CCSD(T)": 444.2}, {"member": "BH3", "ωB97M-V": 444.8, "PBE0-D3(BJ)": 423.9, "r²SCAN-D4": 421.3, "ωB97M(2)": 441.0, "CCSD(T)": 438.9}], "agreement": {"margin": 4.0, "all methods": {"on_each_member's_sign": {"agree": 3, "disagree": 0}, "on_each_pair's_order": {"agree": 0, "disagree": 0, "too_close_to_tell": 3}}, "PBE0-D3(BJ) against ωB97M-V": {"on_each_member's_sign": {"agree": 3, "disagree": 0}, "on_each_pair's_order": {"agree": 0, "disagree": 0, "too_close_to_tell": 3}, "mean_difference": -23.3, "mean_absolute_difference_as_percent_of_the_mean_size": 5.2, "mean_absolute_difference_in_changes_between_members_as_percent_of_their_mean_size": null}, "r²SCAN-D4 against ωB97M-V": {"on_each_member's_sign": {"agree": 3, "disagree": 0}, "on_each_pair's_order": {"agree": 0, "disagree": 0, "too_close_to_tell": 3}, "mean_difference": -26.8, "mean_absolute_difference_as_percent_of_the_mean_size": 6.0, "mean_absolute_difference_in_changes_between_members_as_percent_of_their_mean_size": null}, "ωB97M(2) against ωB97M-V": {"on_each_member's_sign": {"agree": 3, "disagree": 0}, "on_each_pair's_order": {"agree": 1, "disagree": 0, "too_close_to_tell": 2}, "mean_difference": -4.03, "mean_absolute_difference_as_percent_of_the_mean_size": 0.9, "mean_absolute_difference_in_changes_between_members_as_percent_of_their_mean_size": null}, "CCSD(T) against ωB97M-V": {"on_each_member's_sign": {"agree": 3, "disagree": 0}, "on_each_pair's_order": {"agree": 1, "disagree": 0, "too_close_to_tell": 2}, "mean_difference": -6.13, "mean_absolute_difference_as_percent_of_the_mean_size": 1.4, "mean_absolute_difference_in_changes_between_members_as_percent_of_their_mean_size": null}}}, {"quantity": "the length of the bond that breaks, in Å", "methods_and_checks": ["Relaxed in PBE0-D3(BJ), in the DFT code. On 33 measured gas-phase bond lengths, PBE0-D3(BJ) is off by a mean of 0.009 Å (0.5%), and passes the marks that were set beforehand."], "members": [{"member": "BH(NMe2)2", "PBE0-D3(BJ)": 1.202}, {"member": "BH2(NMe2)", "PBE0-D3(BJ)": 1.197}, {"member": "BH3", "PBE0-D3(BJ)": 1.193}]}]}